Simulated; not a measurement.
{"formula": "K2U2NpS6", "space_group": "C2/m", "property": "electric field gradients and quadrupole couplings", "method": {"name": "r²SCAN+rVV10", "program": "dft", "known_error": "These runs use the DFT code's usual PAW data, as the ground state did."}, "notes": ["The gradients are for atoms at rest. Vzz is the tensor's principal value of largest size. A coupling is the size of eQVzz/h, for the isotope's tabulated quadrupole moment Q (Stone, IAEA, INDC(NDS)-0833, 2021). A site's number counts its element's sites in the structure's order.", "Spin–orbit coupling is left out, which can move the gradients at and beside U and Np. In our tests it moved some heavy elements' by next to nothing, and Bi's in Bi₂Se₃ by over half.", "The gradients are those of the magnetic state, whose order, uneven filling of the orbitals or slight distortion can give a site a gradient or an asymmetry that the structure's symmetry forbids. Where it makes a site's atoms differ, the largest is given. An NQR line leaves out the hyperfine field of that order, which would split it.", "The remaining notes are on the crystal's structure and ground state.", "A partly filled 5f shell has several states in r²SCAN, and a calculation can end in one that is up to 0.1 eV per atom above the lowest, with another gap and another ranking of the magnetic orders.", "The ground state's moments on uranium and neptunium are the spins alone, without the orbital moments that spin–orbit coupling brings. The real moments on uranium and neptunium, and their order, may be quite different, or they may vanish.", "r²SCAN puts the filled 5f levels of uranium and neptunium too high and the empty ones too low, which can close a gap, and then makes its magnetic order unreliable.", "r²SCAN+rVV10 can give a metal moments that are too large, or that the real one lacks, and can choose the wrong order."], "caution": "Some of these results are doubtful; see the notes after them.", "structure": {"cell": {"a": 7.105, "b": 12.239, "c": 7.707, "beta": 107.79}, "sites": [["K", "4g", 0, 0.1665, 0], ["U", "4h", 0, 0.3348, 0.5], ["Np", "2c", 0, 0, 0.5], ["S", "4i", 0.2693, 0, 0.2997], ["S", "8j", 0.2313, 0.1706, 0.7003]], "relaxed_in": "r²SCAN+rVV10", "starting_structure": "a calculated one from the Alexandria database"}, "values": {"sites": {"K": {"Vzz_1e21_V_per_m2": -1.39, "asymmetry": 0.05, "Vzz_axis": "at 46° to its shortest bond (to S)", "isotope": "39K", "quadrupole_coupling_size_MHz": 2.02, "highest_NQR_line_MHz": 1.01}, "U": {"Vzz_1e21_V_per_m2": null}, "Np": {"Vzz_1e21_V_per_m2": null}, "S1": {"Vzz_1e21_V_per_m2": -0.47, "asymmetry": 0.99, "isotope": "33S", "quadrupole_coupling_size_MHz": 0.784, "highest_NQR_line_MHz": 0.451}, "S2": {"Vzz_1e21_V_per_m2": 0.91, "asymmetry": 0.97, "isotope": "33S", "quadrupole_coupling_size_MHz": 1.53, "highest_NQR_line_MHz": 0.875}}}, "ground_state": {"method": "r²SCAN+rVV10", "program": "dft", "energy_above_hull_meV_per_atom": 25, "magnetic_order": "ferromagnetic"}, "notes_on_the_results": {"notes": ["In 10²¹ V/m², Vzz comes out as +15.5 (asymmetry 0.16) at U and +21.5 (asymmetry 0.12) at Np. That isn't given as a value, since the f shell may be partly filled, and this calculation can't be relied on for which of its orbitals are filled.", "At S1 and S2, a coarser mesh of k-points may change the gradient by up to a quarter, or by 0.04 × 10²¹ V/m² where it is small.", "Where the asymmetry is near 1, Vzz's sign and axis say little.", "The remaining notes are on the crystal's structure and ground state.", "The ground state's bands, in r²SCAN+rVV10, touch or overlap only slightly, and that functional can close a real gap."]}, "run_times": {"this_property": ["r²SCAN+rVV10 single point with electric field gradients, 3 runs (11 atoms, 648 k-points, spin-polarised): 2.6 to 4.2 min each on 16 vCPUs (Intel Xeon), summing to 10 min.", "r²SCAN+rVV10 search for the lowest filling of the orbitals with electric field gradients (11 atoms, 648 k-points, spin-polarised): 7.0 min on 16 vCPUs (Intel Xeon).", "r²SCAN+rVV10 single point with electric field gradients on a coarser k-mesh as a check, 3 runs (11 atoms, 294 k-points, spin-polarised): 3.8 to 6.8 min each on 4 vCPUs (Intel Xeon), summing to 15 min.", "r²SCAN+rVV10 search for the lowest filling of the orbitals with electric field gradients on a coarser k-mesh as a check (11 atoms, 294 k-points, spin-polarised): 27 min on 4 vCPUs (Intel Xeon).", "Together these used 7.4 vCPU-hours."]}}